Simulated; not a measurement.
{"title": "Dissociative adsorption, on bare Ir(111): Cu(acac)₂ dissociates at its bond to acac", "sort": "dissociative adsorption", "process": "Steps of this sort occur in chemical vapour and atomic layer deposition. These molecules and this surface are one of many combinations that were calculated for comparison, and need not be a working process.", "equation": "Cu(acac)₂ → Cu(acac)* + acac*", "notation": "A star marks what is bound to the surface. acac is acetylacetonato.", "surface": "bare Ir(111)", "molecules": ["Cu(acac)₂, bis(acetylacetonato)copper"], "series": [{"series": "on several surfaces: Cu(acac)₂ dissociates at its bond to acac", "what_changes": "the surface", "here": "bare Ir(111)"}], "method": {"slab": "The slab was cut from the bulk crystal, with 4 atomic layers. The lowest 2 are held at the bulk's places. The cell has r²SCAN+rVV10's own lattice constants. For this record DFT relaxed all but the 32 held atoms of the slab's 64 (Ir₆₄), in a periodic cell of 10.84 by 10.84 Å at 120° (1.02 nm²) that is 25 Å high.", "dft": "Plane-wave PAW DFT in our DFT code, with a cutoff of 570 eV (around which the plane waves fade out), a 3×3 mesh of k-points shifted from Γ by 0.5 and 0.5 of a step, Gaussian smearing of 0.2 eV and a dipole correction. Each gas is one molecule in a box, at the same cutoff. Structures were converged on r²SCAN+rVV10's own forces, to 0.03 eV/Å unless a doubt says otherwise, by our optimiser, in which a learned potential only chooses the next point. Each energy is then a single point with a search for lower electronic states, magnetic ones included. The values in rev-vdW-DF2 and RPBE are such single points on r²SCAN+rVV10's structures, and not those methods' own minima or saddles. RPBE has no dispersion term, so can put a state that dispersion binds, as it does a large adsorbed molecule, far too high.", "search": "Paths were searched with the potential PET-MAD (PET-MAD-S 1.6, learned from r²SCAN without spin), with D3(BJ) added. From 4 choices of reacting atoms it relaxed 224 poses with the bonds half made, tried to climb from 32 of them to saddles, and drove the bonds from 52 other starts, and found 25 paths, repeats included. The choices were of these sorts: over one Ir atom; with the molecule's Cu brought to an Ir atom bonded to nine Ir, and its O to an Ir atom bonded to nine Ir. A second learned potential made 160 further searches for saddles and relaxed 200 poses of the adsorbed gas. 5 of the lowest paths were then tried in DFT. The record gives one that runs downhill from the gas if there is one, and otherwise the lowest, preferring those without side reactions. Each saddle has a negative curvature in DFT, and was followed down on both sides. A lower path, or another reaction altogether, may exist. Any barrier between the gas and the path's start wasn't searched for in DFT. For the product, DFT also began from a like step's form, with this step's elements put in and relaxed on a learned potential.", "zero_point_terms": "They are harmonic, from the vibrations of 8 atoms at and around the reacting bonds, with all the others held. Each is for r²SCAN+rVV10's own states, and needn't suit a method whose value is between others. None is given for a value whose free molecule isn't wholly among those atoms."}, "known_errors": ["This sort of step missed our check against measurements. Against 10 barriers from the gas to the dissociation of H₂, CH₄ and NH₃ on elemental metals, derived from experiments, r²SCAN+rVV10 was off by 0.34 eV on average (55% of their mean size), and too low in 9. Of 24 differences over 0.3 eV between those cases, r²SCAN+rVV10 had the right sign in 24, and was off by 0.26 eV (35%) on average. Most of the references are for a rigid face, where ours relaxes. That of H₂ on Ru is on the way in from the gas, where ours is a later saddle. No precursor was checked.", "In 97 random steps of this kind, searched with one potential, a second search with twice the tries found a path more than 0.1 eV lower, or one with no barrier, in 16, where barriers averaged 0.9 eV. Three slower ones hadn't ended, and neither search can find a mechanism that wasn't among its routes.", "On our structures, mostly of non-metals, VASP's single points repeated 133 of r²SCAN+rVV10's barriers to 0.008 eV on average (1% of their mean size), and 159 reaction energies to 0.012 eV (1%). A finer k-mesh moved such values by under 0.01 eV on average (under 1%), and by 0.17 eV at most.", "Energies are electronic ones, extrapolated to no smearing, with no zero-point, thermal or entropy terms and no spin–orbit coupling. They hold for this slab and coverage, and the slab's size wasn't varied for this case."], "doubts": ["Some of these results are doubtful; see the notes after them."], "reacting_bonds": {"site_and_mechanism": "over one Ir atom", "bonds_to_break": ["Cu65–O68", "Cu65–O72"], "pairs_that_the_search_drew_together": ["Cu65–Ir52", "O68–Ir52"]}, "outcome": "One saddle was found on the path.", "values": [{"quantity": "barrier, for a later part of the step", "definition": "The energy of the saddle less that of the adsorbed complex. The path itself starts 0.47 eV above the latter, and no barrier between those two was calculated.", "eV": {"r²SCAN+rVV10": 0.56, "rev-vdW-DF2": 0.46, "RPBE": -0.14}, "agreement": "The slab's 2 methods with dispersion span 0.10 eV, or 18% of r²SCAN+rVV10's value. RPBE, without dispersion, has the opposite sign to r²SCAN+rVV10.", "zero_point_term_to_add_eV": {"r²SCAN+rVV10": -0.02}}, {"quantity": "saddle's energy from the gas, for a later part of the step", "definition": "The energy of the saddle less that of the reactants apart. It's negative where the saddle lies below the gas's level.", "eV": {"r²SCAN+rVV10": -2.59, "rev-vdW-DF2": -2.18, "RPBE": 0.41}, "agreement": "The slab's 2 methods with dispersion agree on the sign, and span 0.41 eV, or 16% of r²SCAN+rVV10's value. RPBE, without dispersion, has the opposite sign to r²SCAN+rVV10."}, {"quantity": "reverse barrier, for a part of the step", "definition": "The energy of the saddle less that of the path's end.", "eV": {"r²SCAN+rVV10": 0.2, "rev-vdW-DF2": 0.24, "RPBE": 0.52}, "agreement": "The slab's 2 methods with dispersion span 0.04 eV, or 20% of r²SCAN+rVV10's value.", "zero_point_term_to_add_eV": {"r²SCAN+rVV10": -0.01}}, {"quantity": "largest rise", "definition": "Each method's own largest rise from one state to a later one, between the reactants and the products, among the states that it calculated. In r²SCAN+rVV10 it's from the adsorbed complex to the saddle.", "eV": {"r²SCAN+rVV10": 0.56, "rev-vdW-DF2": 0.46, "RPBE": 0.55}, "agreement": "The slab's 2 methods with dispersion span 0.10 eV, or 18% of r²SCAN+rVV10's value.", "zero_point_term_to_add_eV": {"r²SCAN+rVV10": -0.02}}, {"quantity": "adsorption energy", "definition": "The energy of the adsorbed complex less that of the reactants apart. It's negative where the gas binds. The value includes a change in the gas, in which Cu65–O82 parted. Only places near the reacting sites were searched.", "eV": {"r²SCAN+rVV10": -3.15, "rev-vdW-DF2": -2.64, "RPBE": 0.55}, "agreement": "The slab's 2 methods with dispersion agree on the sign, and span 0.51 eV, or 16% of r²SCAN+rVV10's value. RPBE, without dispersion, has the opposite sign to r²SCAN+rVV10."}, {"quantity": "reaction energy", "definition": "The energy of the path's end less that of the reactants apart. It's negative where the step releases energy. The product is the minimum in which this path ends, and may not be the lowest.", "eV": {"r²SCAN+rVV10": -2.79, "rev-vdW-DF2": -2.42, "RPBE": -0.12}, "agreement": "The slab's 2 methods with dispersion agree on the sign, and span 0.37 eV, or 13% of r²SCAN+rVV10's value. RPBE, without dispersion, has the same sign as r²SCAN+rVV10."}, {"quantity": "reaction energy to the lowest product found", "definition": "The same equation's energy, to the lowest product found, which DFT relaxed from a form that this or a like step had reached. This case's series take this value. In it Cu65 is bonded to O86, O82, Ir53, Ir54 and Ir49; O68 is bonded to C67 and Ir63; O72 is bonded to C70 and Ir56. It's the lower of the two in r²SCAN+rVV10, but in RPBE the product of the plain reaction energy lies lower.", "eV": {"r²SCAN+rVV10": -3.45, "rev-vdW-DF2": -2.98, "RPBE": 0.41}, "agreement": "The slab's 2 methods with dispersion agree on the sign, and span 0.47 eV, or 14% of r²SCAN+rVV10's value. RPBE, without dispersion, has the opposite sign to r²SCAN+rVV10."}], "notes": ["No rate is given, since the barrier or the vibrations that were calculated don't support one."], "states": {"about": "All of these are r²SCAN+rVV10's, unless a key names another method. An atom's number is its place in the cell, and a bonded neighbour is any atom within about 1.3 times the sum of the covalent radii, which at a saddle can be a mere contact. Energies count from the surface before the step, with any arriving gas far away. An imaginary wavenumber is from DFT's curvature along a direction that the optimiser's model gave, so its size is a lower limit. Stiff vibrations are the harmonic ones above 1300 cm⁻¹, of the atoms around the reacting bonds alone. Atoms' moments are Hirshfeld's. Where a molecule has no bound empty level, its LUMO is a state of its box. A d band's centre is taken from 10 eV below the Fermi level to 5 eV above. The dipole is the whole cell's, and is positive where its positive end is on top.", "in_order": [{"state": "the surface before the step", "is": "a minimum", "bonded_neighbours_Å": {"Ir52": "9 Ir at 2.68 to 2.71"}, "bader_charges_e": {"Ir52": -0.07}, "work_function_eV": 5.63, "d_band_centres_from_the_fermi_level_eV": {"Ir52": -2.39}, "dipole_e_Å": 0.01}, {"state": "the arriving gas", "is": "a molecule of CuC₁₀H₁₄O₄", "lengths_Å": {"Cu65–O68": 1.91, "Cu65–O72": 1.91}, "stiff_vibrations_per_cm": [1430, 1560], "bonded_neighbours_Å": {"Cu65": "O82 1.91, O72 1.91, O68 1.91, O86 1.91", "O68": "C67 1.27, Cu65 1.91", "O72": "C70 1.27, Cu65 1.91"}, "bader_charges_e": {"Cu65": 1.21, "O68": -1.18, "O72": -1.18}, "moments_muB": {"molecule": 1.0, "Cu65": 0.62}, "homo_lumo_gap_eV": {"r²SCAN+rVV10": 1.88}}, {"state": "the adsorbed complex", "is": "a minimum off the path, the lowest that was found with the gas whole and none of the step's bonds parted, which may lie at another site", "energy_eV": -3.15, "lengths_Å": {"Cu65–O68": 2.21, "Cu65–O72": 1.99, "C83–Ir63": 2.16, "Cu65–Ir52": 2.53}, "stiff_vibrations_per_cm": [1547, 1611], "bonded_neighbours_Å": {"Ir52": "Cu65 2.53, 9 Ir at 2.64 to 2.74", "Ir63": "C83 2.16, 9 Ir at 2.71 to 2.78", "Cu65": "O86 1.98, O72 1.99, O68 2.21, Ir52 2.53, Ir64 2.57, Ir49 2.57", "O68": "C67 1.24, Cu65 2.21", "O72": "C70 1.24, Cu65 1.99", "C83": "H90 1.10, C84 1.48, C81 1.49, Ir63 2.16"}, "bader_charges_e": {"Ir52": -0.08, "Ir63": 0.07, "Cu65": 0.73, "O68": -1.21, "O72": -1.19, "C83": -0.15, "sum over the atoms from the gas": -0.06}, "work_function_eV": 3.8, "dipole_e_Å": 1.04, "other_bonds_since_the_reactants": "Ir49–Cu65, Ir51–O82, Ir53–C69, Ir63–C83 and Ir64–Cu65 formed, and Cu65–O82 parted"}, {"state": "the path's start", "is": "a minimum", "energy_eV": -2.68, "lengths_Å": {"Cu65–O68": 2.1, "Cu65–O72": 3.27, "Cu65–Ir52": 2.5, "O68–Ir52": 3.08}, "stiff_vibrations_per_cm": [1558, 1600], "bonded_neighbours_Å": {"Ir52": "Cu65 2.50, 9 Ir at 2.65 to 2.76", "Cu65": "O86 1.95, O82 2.01, O68 2.10, Ir52 2.50, Ir53 2.57, Ir49 2.64", "O68": "C67 1.23, Cu65 2.10", "O72": "C70 1.24, Ir56 2.11"}, "bader_charges_e": {"Ir52": -0.09, "Cu65": 0.79, "O68": -1.22, "O72": -1.14, "sum over the atoms from the gas": -0.17}, "work_function_eV": 4.23, "dipole_e_Å": 0.8, "other_bonds_since_the_reactants": "Ir49–Cu65, Ir51–C69, Ir53–Cu65 and Ir56–O72 formed"}, {"state": "the saddle", "is": "a saddle", "energy_eV": -2.59, "lengths_Å": {"Cu65–O68": 2.31, "Cu65–O72": 3.58, "Cu65–Ir52": 2.76, "O68–Ir52": 2.55}, "imaginary_wavenumber_per_cm": 73, "stiff_vibrations_per_cm": [1511, 1569], "bonded_neighbours_Å": {"Ir52": "9 Ir at 2.67 to 2.75, Cu65 2.76", "Cu65": "O86 1.92, O82 1.93, Ir53 2.49, Ir49 2.50, Ir52 2.76", "O68": "C67 1.24", "O72": "C70 1.25, Ir56 2.12"}, "bader_charges_e": {"Ir52": 0.02, "Cu65": 0.79, "O68": -1.21, "O72": -1.14, "sum over the atoms from the gas": -0.2}, "work_function_eV": 4.12, "dipole_e_Å": 0.86, "other_bonds_since_the_reactants": "Ir49–Cu65, Ir51–C69, Ir53–Cu65 and Ir56–O72 formed"}, {"state": "the path's end", "is": "a minimum", "energy_eV": -2.79, "lengths_Å": {"Cu65–O68": 3.21, "Cu65–O72": 4.33, "Cu65–Ir52": 3.56, "O68–Ir52": 2.16}, "stiff_vibrations_per_cm": [1439, 1529], "bonded_neighbours_Å": {"Ir52": "O68 2.16, 9 Ir at 2.68 to 2.76", "Cu65": "O86 1.91, O82 1.92, Ir49 2.49, Ir53 2.51, Ir54 2.66", "O68": "C67 1.26, Ir52 2.16", "O72": "C70 1.25, Ir56 2.14"}, "bader_charges_e": {"Ir52": 0.17, "Cu65": 0.73, "O68": -1.17, "O72": -1.15, "sum over the atoms from the gas": -0.28}, "work_function_eV": 3.76, "dipole_e_Å": 1.06, "other_bonds_since_the_reactants": "Ir49–Cu65, Ir51–C69, Ir53–Cu65, Ir54–Cu65 and Ir56–O72 formed"}]}, "structures": {"about": "Positions in Å of the reacting groups and the atoms that hold them, with the vacuum along +z. The slab is periodic in its plane, so two bonded atoms may be printed a cell apart. The minima and saddles are r²SCAN+rVV10's.", "the path's start": "Ir49 -0.02 6.27 12.58; Ir51 2.71 1.57 12.71; Ir52 1.32 3.92 12.55; Ir53 2.72 6.27 12.58; Ir54 1.36 8.62 12.58; Ir56 4.08 3.93 12.61; Cu65 1.41 5.35 14.60; C66 0.61 1.29 15.87; C67 1.60 2.31 15.41; O68 1.36 3.51 15.60; C69 2.90 1.81 14.85; C70 3.96 2.74 15.31; C71 4.65 2.47 16.59; O72 4.27 3.78 14.71; H73 -0.41 1.63 15.64; H74 0.78 0.31 15.42; H75 0.70 1.20 16.96; H76 3.08 0.81 15.25; H77 5.43 1.72 16.37; H78 3.98 2.03 17.33; H79 5.13 3.37 16.97; C80 -1.62 7.74 16.34; C81 -0.26 7.22 15.98; O82 -0.24 6.03 15.53; C83 0.86 8.05 16.13; C84 2.20 7.64 16.02; C85 3.30 8.61 16.31; O86 2.58 6.48 15.68; H87 -2.19 7.88 15.41; H88 -2.16 6.99 16.92; H89 -1.58 8.68 16.89; H90 0.69 9.06 16.49; H91 2.95 9.53 16.79; H92 3.76 8.87 15.35; H93 4.07 8.14 16.92", "the saddle": "Ir49 -0.02 6.26 12.57; Ir51 2.72 1.55 12.69; Ir52 1.33 3.92 12.59; Ir53 2.72 6.28 12.58; Ir54 1.36 8.61 12.58; Ir56 4.08 3.93 12.62; Cu65 1.35 5.81 14.60; C66 0.57 1.44 15.87; C67 1.58 2.35 15.23; O68 1.32 3.56 15.11; C69 2.89 1.76 14.84; C70 4.01 2.62 15.25; C71 4.88 2.17 16.37; O72 4.26 3.73 14.72; H73 -0.43 1.81 15.67; H74 0.68 0.41 15.53; H75 0.74 1.48 16.95; H76 2.99 0.76 15.27; H77 5.44 1.30 16.01; H78 4.29 1.84 17.22; H79 5.58 2.96 16.65; C80 -1.69 7.60 16.75; C81 -0.29 7.19 16.34; O82 -0.22 6.11 15.68; C83 0.80 8.01 16.69; C84 2.15 7.71 16.43; C85 3.21 8.67 16.86; O86 2.57 6.69 15.81; H87 -2.27 7.76 15.83; H88 -2.16 6.77 17.28; H89 -1.70 8.49 17.37; H90 0.59 8.90 17.27; H91 2.85 9.42 17.57; H92 3.57 9.18 15.96; H93 4.06 8.13 17.28", "the path's end": "Ir49 -0.02 6.27 12.58; Ir51 2.71 1.54 12.66; Ir52 1.34 3.93 12.61; Ir53 2.71 6.29 12.58; Ir54 1.36 8.62 12.58; Ir56 4.09 3.93 12.62; Cu65 1.32 6.88 14.59; C66 0.46 1.76 15.88; C67 1.50 2.47 15.07; O68 1.30 3.67 14.75; C69 2.77 1.78 14.83; C70 3.97 2.55 15.20; C71 4.88 1.96 16.23; O72 4.24 3.68 14.73; H73 -0.53 2.18 15.68; H74 0.46 0.69 15.67; H75 0.70 1.90 16.94; H76 2.78 0.79 15.29; H77 5.24 1.00 15.85; H78 4.34 1.76 17.15; H79 5.72 2.62 16.41; C80 -1.26 7.87 17.73; C81 0.02 7.65 16.97; O82 -0.13 7.18 15.80; C83 1.25 7.97 17.57; C84 2.51 7.77 16.98; C85 3.74 8.18 17.74; O86 2.72 7.28 15.83; H87 -1.93 8.47 17.12; H88 -1.75 6.91 17.89; H89 -1.10 8.36 18.69; H90 1.22 8.39 18.57; H91 3.55 8.39 18.79; H92 4.15 9.08 17.26; H93 4.50 7.40 17.64"}, "notes_on_the_results": {"doubts": ["Off the path, the search met a minimum at -3.39 eV in r²SCAN+rVV10, in which bonds have already changed (Cu65–O68 parted). So there may be an easier way, and no value counts from it.", "The path's start lies 0.47 eV above the adsorbed complex. No path up to it was converged, so a higher saddle may lie there. Or a much easier way may start from that complex.", "At the path's start Cu65–O72 parted already. No saddle was located for that, and one may lie higher.", "In the saddle the molecule comes within 2.3 Å of its periodic image, so the values are those of a crowded layer."]}, "run_times": ["search for the step's paths with the learned potential PET-MAD and D3(BJ) (93 atoms): 7,496 s on 16 vCPUs (Intel Xeon).", "first guesses at the step's saddles with the learned potential PET-MAD and D3(BJ) (93 atoms): 532 s on 16 vCPUs (AMD EPYC).", "searches for saddles and their ends with a learned potential, and not DFT, 3 runs (93 atoms): 21 to 523 s each on one shared H100.", "turning groups about their bonds, with no energies: 3 s on 4 vCPUs (AMD EPYC).", "relaxations with a learned potential, and not DFT, 2 runs (93 atoms): 32 to 63 s each on one shared H100.", "checks of the proposed structures with the learned potential PET-MAD and D3(BJ), 2 runs (93 atoms): 20 to 307 s each on 8 vCPUs (AMD EPYC, Intel Xeon).", "r²SCAN+rVV10 relaxation in our DFT code, with the learned potential PET-MAD choosing the steps, 2 runs (64 to 93 atoms): 95 to 453 s each on 16 vCPUs (AMD EPYC, AMD EPYC 9755).", "r²SCAN+rVV10 single point in our DFT code, with a search for lower electronic states, 2 runs (64 to 93 atoms): 545 to 1,820 s each on 16 vCPUs (AMD EPYC, AMD EPYC 9755).", "r²SCAN+rVV10 relaxation of a molecule in our DFT code, with the learned potential PET-MAD choosing the steps (29 atoms): 91 s on 16 vCPUs (AMD EPYC).", "r²SCAN+rVV10 single point of a molecule in our DFT code, with a search for lower electronic states (29 atoms): 164 s on 16 vCPUs (Intel Xeon).", "r²SCAN+rVV10 search for saddles and their ends in our DFT code, with the learned potential PET-MAD choosing the steps (93 atoms): 11,966 s on 32 vCPUs (Intel Xeon).", "r²SCAN+rVV10 single point in our DFT code, with a search for lower electronic states, 8 runs (93 atoms): 313 to 796 s each on 32 vCPUs (AMD EPYC, AMD EPYC 9755, Intel Xeon).", "r²SCAN+rVV10 relaxation in our DFT code, with the learned potential PET-MAD choosing the steps, 5 runs (93 atoms): 465 to 1,283 s each on 32 vCPUs (AMD EPYC, Intel Xeon).", "search for the lowest product with the learned potential PET-MAD and D3(BJ) (93 atoms): 391 s on 16 vCPUs (AMD EPYC).", "rev-vdW-DF2 single point in our DFT code, with a search for lower electronic states, 2 runs (64 to 93 atoms): 251 to 911 s each on 16 vCPUs (AMD EPYC, AMD EPYC 9755).", "RPBE single point in our DFT code, with a search for lower electronic states, 2 runs (64 to 93 atoms): 260 to 762 s each on 16 vCPUs (AMD EPYC, AMD EPYC 9755).", "rev-vdW-DF2 single point of a molecule in our DFT code, with a search for lower electronic states (29 atoms): 137 s on 16 vCPUs (Intel Xeon).", "RPBE single point of a molecule in our DFT code, with a search for lower electronic states (29 atoms): 47 s on 16 vCPUs (AMD EPYC).", "rev-vdW-DF2 single points on 4 structures in our DFT code, with a search for lower electronic states (93 atoms): 2,254 s on 16 vCPUs (Intel Xeon).", "RPBE single points on 4 structures in our DFT code, with a search for lower electronic states (93 atoms): 1,890 s on 16 vCPUs (AMD EPYC).", "r²SCAN+rVV10 force constants by finite differences in our DFT code, 6 runs (29 to 93 atoms): 198 to 2,052 s each on 16 vCPUs (AMD EPYC, Intel Xeon)."]}